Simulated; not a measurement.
{"fragment": "HN(CH3)2", "formula": "C2H7N", "face": "Ni(111)", "about": "Part of a network of reactions for the thermal atomic layer deposition of Ni on itself. The slab was cut from the crystal at rev-vdW-DF2's lattice (a = 3.497 Å), and is 6.1 Å thick, with its lowest 50% of atoms held. It's a magnet in rev-vdW-DF2, with up to 0.7 μB on an atom, and the learned potentials that proposed its structures take no spin. In rev-vdW-DF2's tests of this slab with Cl, CO and an adatom, a finer k-mesh than the energies' moved an energy of adsorption by up to 0.01 eV (0.8%), a wider cell (where the site was the same) by 0.007 eV (0.4%), and more held layers by 0.01 eV (0.6%), where the percentages are of those energies' mean size. r²SCAN+rVV10 makes the clean slab a stronger magnet than rev-vdW-DF2 does (0.81 μB an atom against 0.65), and can stand apart on it: counted from CH₄ and H₂, it puts a C atom 0.48 eV higher, against at most 0.13 on the pure metals without spin.", "method": "Plane-wave PAW DFT. rev-vdW-DF2 made the structures and vibrations, from starts that learned potentials proposed, and r²SCAN+rVV10, optB88-vdW and RPBE are single points on those structures. optB88-vdW is close kin to rev-vdW-DF2, so their agreement shows little, and RPBE has no dispersion, so it binds large fragments too weakly. A star marks what is adsorbed. Each fragment is alone in its cell on a clean face, where a film that grows is crowded and rough. Energies are electronic, with no zero-point energy unless they say so. The slab is Ni64, with its lowest 32 atoms held, in a cell of 0.85 nm² by 22.5 Å, with a dipole correction. Its k-mesh is 2×2 shifted for structures and 3×3 shifted for energies, which are extrapolated from a Gaussian smearing of 0.2 eV. Each energy had a search for lower electronic states. rev-vdW-DF2's also tested for a magnet, and the other methods have spin only where it found one. Free molecules and solids were relaxed in rev-vdW-DF2 too, in cells and meshes of their own, and each method has one cutoff for them and the slab. Atoms count as bonded within 1.22 times the sum of their covalent radii plus 0.1 Å, and hollows of different stacking aren't told apart. Wavenumbers are with the slab held still, so by the reduced mass the stretch of a bond to one of its atoms is too low, by up to about half where that atom is much the lighter.", "search": "The learned potential PET-MAD relaxed 112 starts, which were made by docking it at random sites. It then tried 64 changes to the lowest. Another learned potential relaxed 144 more starts. DFT relaxed 2 of the proposed structures.", "known_errors": ["Against 9 binding energies of H, O and small molecules on Ru, Rh and Ir, derived from measurements, the mean absolute error was 0.33 eV (29% of the mean size) in rev-vdW-DF2, 0.49 (43%) in r²SCAN+rVV10, 0.33 (29%) in optB88-vdW and 0.29 (25%) in RPBE. In rev-vdW-DF2, all of them were too strong. RPBE's error is mostly that of NH₃ and two alkanes, which it binds too weakly or not at all. In rev-vdW-DF2, 7 differences between them of over 0.2 eV (0.61 on average) were 25% off, and 100% had the right sign. So rev-vdW-DF2 missed our pass mark (0.2 eV and 25%, with differences under 50% off and 85% right in sign). Trends between faces are barely tested. No measured case had a halogen, a precursor or a large ligand, or was on Mo or a compound.", "A random 75 early fragments were searched again, about three times as hard and from another seed. In rev-vdW-DF2 that found a state over 0.1 eV lower (3% of a mean formation energy) in 6 of them, by at most 0.8 eV. The larger ones among them had had about 50 to 65 starts on PET-MAD, where later ones have 112."], "adsorption_energy_eV": {"reaction": "HN(CH3)2(g) → HN(CH3)2*", "rev-vdW-DF2": -1.19, "r²SCAN+rVV10": -1.32, "optB88-vdW": -1.25, "RPBE": -0.29, "range": "1.03 eV, 102% of their mean size (0.13 eV without RPBE)", "signs": "agree"}, "formation_energy_eV": {"reaction": "2 CH4(g) + NH3(g) → HN(CH3)2* + 2 H2(g)", "rev-vdW-DF2": 0.7, "r²SCAN+rVV10": 0.79, "optB88-vdW": 0.63, "RPBE": 1.9, "range": "1.27 eV, 126% of their mean size (0.16 eV without RPBE)", "signs": "agree"}, "desorption": {"about": "Whole, by detailed balance with an ideal gas, assuming that every collision sticks with no barrier, on 15 sites a nm². It may react sooner. The adsorbate's atoms vibrate harmonically on a rigid slab, with imaginary modes and those under 50 cm⁻¹ raised to that, which understates the entropy of what is loosely bound.", "°C": [200, 300, 400], "rev-vdW-DF2_zero_point_change_on_adsorbing_eV": 0.06, "free_energy_of_adsorption_at_10_Pa_eV": {"rev-vdW-DF2": [0.11, 0.37, 0.62], "r²SCAN+rVV10": [-0.02, 0.23, 0.49], "optB88-vdW": [0.05, 0.3, 0.56]}, "log10_rate_constant_per_s": {"rev-vdW-DF2": [5.3, 7.3, 8.6], "r²SCAN+rVV10": [3.9, 6.1, 7.6], "optB88-vdW": [4.6, 6.7, 8.2], "range": [1.4, 1.2, 1.0]}, "unbound_at_this_structure_or_too_weakly_bound_for_a_rate_in": ["RPBE"]}, "in_rev-vdW-DF2": {"bonded": "N to 1 Ni", "bonds_to_the_slab_Å": {"N5–Ni(s)": [2.05]}, "own_bonds_Å": {"C1–N5": 1.48, "N5–C7": 1.48}, "bader_charge_e": 0.11, "bader_charges_e": {"C1": 0.29, "N5": -0.95, "C7": 0.29}, "work_function_eV": {"clean": 5.33, "with_it": 4.08}, "d_band_centre_of_the_bonded_atoms_when_clean_eV": -1.46, "moment_of_the_cell_μB": {"clean": 41.45, "with_it": 41.22}, "largest_move_of_a_slab_atom_Å": 0.21, "wavenumbers_cm-1": "56 71 85 187 212 259 264 357 434 866 964 988 1029 1103 1170 1219 1378 1391 1404 1415 1434 1436 1441 2899 2901 2975 2977 3007 3008 3298", "structure_Å": "C1 0.00 0.00 2.93; H2 0.87 0.52 2.49; H3 -0.90 0.61 2.76; H4 0.15 -0.14 4.01; N5 -0.17 -1.31 2.26; H6 0.71 -1.83 2.35; C7 -1.23 -2.10 2.92; H8 -1.04 -2.16 4.01; H9 -2.20 -1.61 2.76; H10 -1.27 -3.11 2.49; Ni(s) -0.28 -1.24 0.21"}, "run_times": ["a search for a fragment's poses with the learned potential PET-MAD (74 atoms): 719 s on 16 vCPUs (Intel Xeon).", "relaxations with a learned potential, and not DFT (74 atoms): 18 s on one shared H100.", "rev-vdW-DF2 relaxation of a slab, 3 runs (64 to 74 atoms): 78 to 276 s each on 16 vCPUs (AMD EPYC, Intel Xeon).", "rev-vdW-DF2 single point on a slab, with a search for lower electronic states, 3 runs (64 to 74 atoms): 141 to 168 s each on 16 vCPUs (AMD EPYC, Intel Xeon).", "r²SCAN+rVV10 single point on a slab, with a search for lower electronic states, 2 runs (64 to 74 atoms): 507 to 550 s each on 16 vCPUs (AMD EPYC, Intel Xeon).", "optB88-vdW single point on a slab, with a search for lower electronic states, 2 runs (64 to 74 atoms): 158 to 159 s each on 16 vCPUs (AMD EPYC).", "RPBE single point on a slab, with a search for lower electronic states, 2 runs (64 to 74 atoms): 316 to 514 s each on 16 vCPUs (Intel Xeon).", "rev-vdW-DF2 force constants of an adsorbate by finite differences in the DFT code, 2 runs (74 atoms): 481 to 2,103 s each on 16 vCPUs (AMD EPYC, Intel Xeon)."]}